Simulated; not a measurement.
{"formula": "Ca2Ir2Zn", "space_group": "C2/c", "property": "a calculation that gave no result", "of": {"calculation": "magnetocrystalline anisotropy", "settings": {"functional": "r2SCAN", "self-consistent": false}}, "method": {"name": "magnetocrystalline anisotropy, for the crystal as relaxed in r²SCAN", "program": "dft"}, "notes": ["The remaining notes are on the crystal's structure and ground state.", "The magnetic orders were compared without spin–orbit coupling, which is strong on Ir, and can change which is lowest."], "caution": "The crystal's structure or ground state is in some doubt; see the notes after the results.", "structure": {"cell": {"a": 9.359, "b": 5.636, "c": 7.993, "beta": 102.42}, "sites": [["Ca", "8f", 0.1508, 0.1369, 0.1503], ["Ir", "8f", 0.1346, 0.361, 0.5074], ["Zn", "4e", 0, 0.6044, 0.25]], "relaxed_in": "r²SCAN", "starting_structure": "a calculated one from the Alexandria database"}, "ground_state": {"method": "r²SCAN", "program": "dft", "energy_above_hull_meV_per_atom": 68, "magnetic_order": "ferromagnetic", "kind_of_order_is_decided_in_this_method": false}, "notes_on_the_results": {"notes": ["The anisotropy is not settled, since the spins' response to spin–orbit coupling could not be solved.", "The remaining notes are on the crystal's structure and ground state.", "Another structure of this formula, one from OQMD in space group Immm, lies 45 meV per atom below the crystal.", "The magnetic order is undecided, since the lowest states are too close to rank with confidence. DFT often gives a metal weak moments that the real one lacks, so this one's may not be real."]}, "run_times": {"this_calculation": ["r²SCAN single point with force-theorem magnetic anisotropy, stopped by an error (10 atoms, 196 k-points, spin-polarised): 61 s on 16 vCPUs (Intel Xeon)."]}}